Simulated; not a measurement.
{"formula": "Co2Cu", "space_group": "P-3m1", "property": "relaxed structure and formation energy", "method": {"name": "r²SCAN", "program": "dft", "known_error": "On magnetic metals in our tests, it missed measured formation enthalpies by 0.08 eV per atom and volumes by 2% on average. Its competing phases and elements may have used any of our builds. Put on one zero, their energies agreed within 0.13 meV per atom in nine of ten, but about one magnetic run in fifty ended in another state."}, "notes": ["A learned potential took the relaxation's first steps, and DFT finished it. No distortion of lower symmetry was looked for, except any that an order of spins or orbitals brings, so the crystal may be unstable against one.", "The hull is built from a list of measured and predicted phases of these elements, in the same method. Most of those were relaxed by a learned potential and then loosely by DFT, which in a few left the potential's cell as it was.", "In our tests the cohesive energies of 22 transition metals missed by 0.4 eV per atom on average, and a compound carries its elements' errors in proportion.", "The states at the Fermi level are averaged over about 0.1 eV.", "The formation energy is relative to ferromagnetic fcc Co (lower in r²SCAN than its usual form) and fcc Cu.", "Our list of phases has no other structure of this formula, so none was compared.", "r²SCAN puts the magnetic metals Cr, Fe and Co too low in energy beside many of their compounds, so one that has been made can seem unstable, most of all where that element is among its competing phases. In our tests, the formation energies of CoSb, Co₂P, Zr₂Co, HfCo₂, FeGe, FeSi and Cr₃Si lay about 0.1 to 0.2 eV per atom above measured ones, but those of Pt's alloys with Cr or Fe (CrPt₃, FePt, FePt₃ and Fe₃Pt) lay about as far below.", "r²SCAN can give a metal moments that are too large, or that the real one lacks, and can choose the wrong order."], "values": {"formation_energy_eV_per_atom": 0.09, "energy_above_hull_meV_per_atom": 90, "cohesive_energy_eV_per_atom": 4.36, "band_gap_eV": 0.0, "states_at_fermi_level_per_eV_per_atom": 0.51, "unenhanced_sommerfeld_coefficient_mJ_per_K2_per_mol_of_atoms": 1.21, "density_g_per_cm3": 9.14, "volume_Å3_per_atom": 10.98, "magnetic_order": "ferromagnetic", "kind_of_order_is_decided_in_this_method": true, "net_moment_μB_per_formula_unit": 3.56, "dimensions_of_bonding": 3, "is_polar": false, "nearest_neighbours_Å": {"Co–Co": 2.42, "Cu–Cu": 2.48}, "neighbours": {"Co": "9 Co (3 at 2.42 and 6 at 2.48 Å) and 3 Cu at 2.55 Å [cuboctahedron]", "Cu": "6 Cu at 2.48 Å and 6 Co at 2.55 Å [cuboctahedron]"}, "lowest_mixture_of_other_formulas": [{"formula": "Co", "share_of_atoms": 0.667}, {"formula": "Cu", "share_of_atoms": 0.333}], "energy_above_that_mixture_meV_per_atom": 90}, "structure": {"cell": {"a": 2.482, "c": 6.177}, "sites": [["Co", "2d", "1/3", "2/3", 0.3419], ["Cu", "1a", 0, 0, 0]], "relaxed_in": "r²SCAN", "before_relaxation": {"source": "a calculated one from the Alexandria database", "space_group": "P-3m1", "cell": {"a": 2.506, "c": 6.218}, "sites": [["Co", "2d", "1/3", "2/3", 0.3436], ["Cu", "1a", 0, 0, 0]]}}, "run_times": {"relaxation_and_ground_state": ["The learned potential PET-OMat, first guess at the structure, which DFT may not use (3 atoms): 8 s on 4 vCPUs (AMD EPYC).", "r²SCAN single point, 10 runs: from 6 s (3 atoms, 243 k-points, spin-polarised) to 17 s (6 atoms, 882 k-points, spin-polarised, light settings) on 4 vCPUs (AMD EPYC), summing to 1.7 min.", "r²SCAN single point, 8 runs (spin-polarised): from 11 s (6 atoms, 896 k-points, light settings) to 27 s (12 atoms, 448 k-points, light settings) on 16 vCPUs (AMD EPYC), summing to 2.3 min.", "r²SCAN relaxation (3 atoms, 1,125 k-points, spin-polarised, 6 steps): 13 s on 4 vCPUs (AMD EPYC).", "r²SCAN relaxation, 6 runs (spin-polarised): from 9 s (6 atoms, 576 k-points, 8 steps) to 30 s (6 atoms, 3,528 k-points, 5 steps) on 16 vCPUs (AMD EPYC), summing to 2.1 min.", "r²SCAN single point with band energies (3 atoms, 7,056 k-points, bands at 639 k-points, spin-polarised): 15 s on 16 vCPUs (AMD EPYC).", "Together these used 82 vCPU-minutes."]}}